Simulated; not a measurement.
{"formula": "ZnInGa", "space_group": "P4/nmm", "property": "relaxed structure and formation energy", "method": {"name": "r²SCAN", "program": "dft", "known_error": "On alloys and other crystals with few anions or none in our tests, it missed measured formation enthalpies by 0.05 eV per atom and volumes by 1.5% on average. Its competing phases and elements may have used any of our builds. Put on one zero, their energies agreed within 0.13 meV per atom in nine of ten, but about one magnetic run in fifty ended in another state."}, "notes": ["A learned potential took the relaxation's first steps, and DFT finished it. No distortion of lower symmetry was looked for, except any that an order of spins or orbitals brings, so the crystal may be unstable against one.", "The hull is built from a list of measured and predicted phases of these elements, in the same method. Most of those were relaxed by a learned potential and then loosely by DFT, which in a few left the potential's cell as it was.", "The states at the Fermi level are averaged over about 0.1 eV.", "The formation energy is relative to hcp Zn, tetragonal In and α-Ga.", "Our list of phases has no other structure of this formula, so none was compared."], "structure": {"origin_choice": 2, "cell": {"a": 4.013, "c": 7.279}, "sites": [["Zn", "2c", 0.25, 0.25, 0.2449], ["In", "2c", 0.25, 0.25, 0.6296], ["Ga", "2a", 0.75, 0.25, 0]], "relaxed_in": "r²SCAN", "before_relaxation": {"source": "a calculated one from the Alexandria database", "space_group": "P4/nmm", "origin_choice": 2, "cell": {"a": 4.119, "c": 7.277}, "sites": [["Zn", "2c", 0.25, 0.25, 0.2478], ["In", "2c", 0.25, 0.25, 0.6373], ["Ga", "2a", 0.75, 0.25, 0]]}}, "values": {"formation_energy_eV_per_atom": 0.067, "energy_above_hull_meV_per_atom": 73, "cohesive_energy_eV_per_atom": 2.17, "band_gap_eV": 0.0, "states_at_fermi_level_per_eV_per_atom": 0.34, "unenhanced_sommerfeld_coefficient_mJ_per_K2_per_mol_of_atoms": 0.8, "density_g_per_cm3": 7.08, "volume_Å3_per_atom": 19.54, "magnetic_order": "none", "dimensions_of_bonding": 3, "is_polar": false, "nearest_neighbours_Å": {"Zn–Ga": 2.68, "Zn–In": 2.8}, "neighbours": {"Zn": "4 Ga at 2.68 Å and 5 In (1 at 2.80 and 4 at 2.98 Å)", "In": "5 Zn (1 at 2.80 and 4 at 2.98 Å), 4 Ga at 3.36 Å and 4 In at 3.41 Å", "Ga": "4 Zn at 2.68 Å, 4 Ga at 2.84 Å and 4 In at 3.36 Å [distorted cuboctahedron]"}, "lowest_mixture_of_other_formulas": [{"formula": "ZnIn2", "space_group": "Fm-3m", "share_of_atoms": 0.5, "formation_energy_eV_per_atom": -0.011, "structure_is_from": "Alexandria"}, {"formula": "Ga", "share_of_atoms": 0.333}, {"formula": "Zn", "share_of_atoms": 0.167}], "energy_above_that_mixture_meV_per_atom": 73}, "notes_on_the_results": {"notes": ["No lower state came from starting with parallel spins."]}, "run_times": {"relaxation_and_ground_state": ["The learned potential PET-MAD, first guess at the structure, which DFT may not use (6 atoms): 9 s on 4 vCPUs (AMD EPYC).", "r²SCAN single point, 5 runs (6 atoms): from 11 s (294 k-points, light settings) to 17 s (294 k-points, spin-polarised, light settings) on 4 vCPUs (Intel Xeon), summing to 69 s.", "r²SCAN relaxation (6 atoms, 405 k-points, 6 steps): 22 s on 4 vCPUs (Intel Xeon).", "r²SCAN relaxation (6 atoms, 810 k-points, 9 steps): 8 s on 16 vCPUs (AMD EPYC).", "r²SCAN single point with band energies (6 atoms, 384 k-points, bands at 175 k-points): 28 s on 4 vCPUs (Intel Xeon).", "Together these used 11 vCPU-minutes."]}}